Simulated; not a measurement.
{"material": "amorphous Hf oxynitride with 46% N", "nominal_atomic_percent": {"Hf": 38.08, "N": 28.48, "O": 33.44}, "how_its_cells_were_made": "The learned potential PET-MAD-S 1.6 cooled 6 melts of about 98 atoms (starting temperature 4500 K) at 98 to 300 K/ps, with its pressure corrected to DFT's, to 45% of their starting temperature, and then to 300 K in a few ps. VASP, in r²SCAN+rVV10 without spin, then relaxed each glass's atoms and volume at 0 K. Springs kept the hot anions from pairing. So fast a quench leaves more disorder than a real glass has, and the composition may really crystallise or unmix.", "cell": "Number 3 of 6. One cell's values scatter about the glass's.", "atoms_in_the_cell": {"Hf": 37, "N": 28, "O": 32}, "structure": {"method": "A learned potential's quench, last relaxed in r²SCAN+rVV10 by our DFT code.", "cubic_cell_side_angstrom": 10.764, "positions_angstrom": {"Hf": [[7.75, 6.65, 0.45], [8.57, 9.37, 2.6], [1.98, 1.13, 4.97], [5.51, 9.01, 2.45], [5.02, 2.11, 10.42], [0.3, 7.84, 1.56], [8.48, 3.78, 5.25], [0.13, 3.09, 7.13], [2.13, 10.42, 1.61], [8.85, 5.82, 7.85], [6.59, 9.01, 5.71], [0.96, 6.3, 6.54], [6.19, 4.44, 8.69], [0.58, 8.78, 4.76], [1.0, 5.01, 0.64], [3.22, 3.99, 5.78], [3.82, 7.84, 7.17], [9.23, 0.32, 5.17], [7.41, 0.89, 8.21], [10.37, 2.23, 2.01], [5.39, 1.32, 4.98], [3.15, 4.97, 9.0], [0.64, 4.75, 3.9], [5.98, 4.14, 3.02], [4.63, 6.04, 0.91], [9.66, 0.21, 10.4], [4.28, 0.31, 7.86], [1.24, 8.3, 9.18], [6.07, 5.88, 5.9], [8.79, 3.33, 10.05], [1.87, 1.86, 9.71], [3.1, 7.26, 4.12], [7.25, 1.28, 2.27], [9.0, 8.87, 7.98], [6.24, 9.12, 9.6], [8.75, 6.98, 4.34], [3.21, 2.73, 2.3]], "N": [[1.4, 3.63, 2.19], [2.43, 5.47, 4.82], [8.02, 10.08, 9.43], [4.83, 7.58, 5.28], [4.65, 5.57, 7.48], [8.11, 10.26, 6.71], [5.88, 1.28, 6.86], [5.5, 9.01, 7.64], [0.04, 6.8, 4.53], [1.35, 2.98, 5.33], [9.03, 7.31, 2.03], [9.12, 0.76, 3.17], [9.26, 9.06, 4.5], [5.96, 7.73, 0.43], [2.15, 8.03, 5.85], [7.76, 7.3, 6.27], [0.63, 1.08, 0.46], [5.54, 0.27, 9.59], [5.54, 2.44, 1.81], [8.61, 1.82, 0.79], [7.78, 5.14, 9.7], [6.2, 10.47, 4.12], [4.78, 4.38, 10.19], [1.55, 8.93, 3.02], [7.38, 4.55, 6.93], [3.71, 2.12, 8.77], [10.05, 4.89, 6.02], [10.47, 7.33, 7.75]], "O": [[0.42, 10.76, 5.51], [3.6, 0.36, 5.85], [7.42, 5.3, 4.21], [1.07, 1.57, 7.95], [2.35, 6.78, 8.25], [9.24, 1.69, 8.88], [10.03, 4.25, 8.62], [1.68, 8.97, 0.27], [1.72, 1.15, 3.0], [4.19, 7.41, 2.42], [3.22, 1.55, 0.64], [5.08, 4.41, 4.9], [7.02, 8.09, 3.55], [2.85, 9.39, 8.36], [9.27, 2.15, 6.17], [6.98, 10.16, 1.52], [8.0, 7.53, 9.16], [1.7, 3.8, 9.94], [4.11, 4.65, 2.37], [9.99, 4.06, 0.73], [10.62, 9.75, 8.95], [6.59, 5.37, 1.55], [0.24, 6.83, 10.57], [1.88, 4.45, 7.36], [4.0, 10.23, 2.1], [6.98, 2.56, 4.1], [6.82, 2.64, 9.33], [9.71, 3.63, 3.52], [9.93, 9.59, 1.12], [2.83, 6.06, 10.73], [1.16, 6.16, 2.31], [3.7, 2.41, 4.27]]}}, "density": {"method": "The volume that VASP's r²SCAN+rVV10 gave after the learned potential's quench.", "known_error": "It was 4% from the measured density (root mean square) in 45 oxide glasses and dense films.", "g_per_cm3": 10.0}, "thermal_conductivity": {"method": "Calculated by the harmonic theory of Allen and Feldman, in r²SCAN+rVV10 without spin, by our plane-wave PAW DFT code. That relaxed the cell's atoms again at its volume, to 0.003 eV/Å, and found its force constants by perturbation theory, at 500 eV and Γ. They were interpolated to 4×4×4 wavevectors, with the long-ranged forces of the Born charges. A mode's diffusivity sums its couplings to the others by the heat flux, and we gave that sum's delta function a Gaussian's standard deviation of 1.2 meV, which is four spacings of the lower half of the modes. The modes have Bose–Einstein statistics, and the structure is frozen at every temperature. Anharmonicity, the long free paths of sound waves, any electrons' heat and a film's interfaces are left out.", "known_error": "It usually reads low, and it failed its check on films. For about 55 bulk oxide glasses at room temperature, it gave a median 0.8 of the measured value, and 0.65 to 1.1 for eight in ten. About a quarter of those were measured as diffusivities, which we multiplied by our own heat capacities. For 19 oxide and nitride films the median was 0.8 too, but that range was 0.5 to 1.6, and it predicted the changes between one laboratory's films no better than assuming none. In–Zn and In–Ga–Zn oxides read 0.45 to 0.75, and no oxide of Hf or Zr could be checked. Other temperatures are nearly unchecked, and the cold values can be much lower still, as Si₃N₄'s was at 100 K.", "at_300_k_w_per_m_k": 0.797, "along_x_y_and_z_at_300_k_w_per_m_k": [0.804, 0.822, 0.766], "by_temperature_w_per_m_k": {"100 K": 0.4, "150 K": 0.541, "200 K": 0.652, "250 K": 0.736, "300 K": 0.797, "400 K": 0.875, "500 K": 0.918, "600 K": 0.944}}, "dielectric_response": {"method": "Perturbation theory in r²SCAN+rVV10 by our DFT code, on a shifted 2×2×2 mesh, with the ions' part from the harmonic modes at Γ. One soft mode can dominate that part in a cell.", "known_error": "These weren't themselves checked against measurements. In 356 oxide cells both constants were a median 2% above those of a method in VASP, whose static constant erred by about 25% against measured oxides. That one was 1.6 to 1.8 times too high for five of nine films with much La or Zr, and only 0.4 to 0.6 of the four highest measured constants, those of Nb₂O₅, SrTa₂O₆, LaLuO₃ and a bismuth borate.", "electronic_dielectric_constant": 5.92, "static_dielectric_constant": 24.0, "mean_born_charges_e": {"Hf": 4.87, "N": -3.32, "O": -2.72}}, "notes_on_the_results": {"remarks": ["2 of the 6 melts showed Bragg peaks at first, and ended amorphous only when cooled again, faster."]}, "run_times": ["r²SCAN+rVV10 relaxation, perturbation theory with a field and Allen–Feldman sums in our DFT code (97 atoms): 919 s on 16 vCPUs (AMD EPYC)."]}